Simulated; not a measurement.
{"formula": "ZnZr6N3", "space_group": "P2_1/m", "property": "plasma frequency and Fermi velocity", "method": {"name": "r²SCAN", "program": "The DFT code and BoltzTraP2 26.3.1", "known_error": "In our tests on 28 metals, its plasma frequencies missed the measured ones by 13% in the median and were mostly too high, most of all in the magnets Fe and FeSn, at 1.7 and 2.6 times the measured."}, "notes": ["BoltzTraP2 interpolated the bands from 1281 irreducible k-points. The sums over the Fermi surface are at 300 K, without spin–orbit coupling. The plasma frequency is Drude's, unscreened. All electrons are taken to have one mean free path λ, which isn't calculated. Correlations that make electrons heavier are left out."], "values": {"plasma_frequency_eV": 2.35, "rms_fermi_velocity_1e5_m_per_s": 2.72, "resistivity_times_mean_free_path_1e-16_ohm_m2": 26.8, "lowest_plasma_frequency_eV": 1.59, "highest_plasma_frequency_eV": 3.17, "resistivity_times_mean_free_path_along_best_axis_1e-16_ohm_m2": 16.0, "resistivity_times_mean_free_path_along_worst_axis_1e-16_ohm_m2": 49.6}, "structure": {"cell": {"a": 10.066, "b": 3.251, "c": 10.3, "beta": 108.5}, "sites": [["Zn", "2e", 0.1132, 0.25, 0.365], ["Zr", "2e", 0.0432, 0.25, 0.8757], ["Zr", "2e", 0.2604, 0.25, 0.168], ["Zr", "2e", 0.4471, 0.25, 0.7328], ["Zr", "2e", 0.6398, 0.25, 0.5496], ["Zr", "2e", 0.6585, 0.25, 0.0553], ["Zr", "2e", 0.8446, 0.25, 0.3604], ["N", "2e", 0.2357, 0.25, 0.785], ["N", "2e", 0.4525, 0.25, 0.3572], ["N", "2e", 0.8564, 0.25, 0.976]], "relaxed_in": "r²SCAN", "starting_structure": "a calculated one from the Alexandria database"}, "ground_state": {"method": "r²SCAN", "program": "dft", "energy_above_hull_meV_per_atom": 75, "magnetic_order": "none"}, "notes_on_the_results": {"notes": ["The plasma frequency is 3.17 eV along b, 1.99 at 15° from [10−1] and 1.59 at 14° from [101], with a root mean square of 2.35. On their own k-mesh, these sums have 0.45 states per eV and atom at the Fermi level.", "The resistivity times λ is 16.0 × 10⁻¹⁶ Ω m² along b, 34.2 at 15° from [10−1] and 49.6 at 14° from [101], with a harmonic mean of 26.8."]}, "run_times": {"this_property": ["r²SCAN single point with band energies, 7 runs (20 atoms, 140 k-points): from 10 s (bands at 72 k-points) to 1.9 min (bands at 1,281 k-points) on 16 vCPUs (AMD EPYC), summing to 5.9 min.", "BoltzTraP2, band interpolation and Boltzmann transport, 4 runs (20 atoms, 10 bands): from 4 s (72 irreducible k-points) to 12 s (1,281 irreducible k-points) on 4 vCPUs (AMD EPYC), summing to 26 s.", "Together these used 97 vCPU-minutes."]}}